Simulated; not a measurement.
{"formula": "Rb2AgNbS4", "space_group": "Fddd", "property": "point defect", "of": {"defect": "Ag vacancy"}, "method": {"name": "r²SCAN+rVV10 supercell at one k-point, searched from several starting structures in PBEsol, corrected for its size, and set against HSE06's band edges", "program": "VASP 6.6.1, with our DFT code for the band edges and the permittivity, and pydefect 0.10.1 for the correction", "known_error": "This sort of defect wasn't checked systematically, but donors' levels deeper than 0.1 eV were 0.4 eV from measured ones on average, and anion vacancies' 0.6 eV, and localised holes were up to 0.8 eV too deep; formation energies were 0.5 eV off for Schottky and Frenkel pairs, nearly all in halides, and a like calculation of neutral oxygen vacancies was 0.8 eV off."}, "notes": ["Charges from +1 to −1 were calculated, in a supercell of 48 atoms whose images lie 11.1 Å apart. There, at one mean-value k-point, away from Γ, VASP relaxed seven defect structures with PBEsol, and then, with r²SCAN+rVV10, the best at each charge that the defect held. A relaxation stops, often at its first step in the second functional, once it is predicted to gain under 4 meV more in the first or 8 meV in the second, and that gain is counted. One that runs out of steps may have up to 50 meV left. The size correction (after Kumagai and Oba) uses a static permittivity of 5.6 to 7.9 by axis.", "The remaining notes are on the crystal's structure and ground state.", "r²SCAN+rVV10 puts Cu's and Ag's filled d levels too high, so such a compound's gap is typically 0.6 to 1.1 eV too narrow, and can close."], "caution": "Some of these results are doubtful; see the notes after them.", "values": {"host_band_gap_eV": 3.13, "stable_charges": [1, 0, -1], "transition_levels": [{"charges": "+1/0", "above_valence_band_eV": null, "below_conduction_band_eV": null}, {"charges": "0/-1", "above_valence_band_eV": 0.76, "below_conduction_band_eV": 2.37, "kind": "hole localised at the defect"}], "formation_energy_with_fermi_level_at_valence_band_top_eV": {"+1": 0.8, "0": 1.25, "-1": 2.0}, "formation_energy_with_fermi_level_in_mid_gap_eV": 0.44, "growth_for_these_energies": {"favours_the_defect": "most", "chemical_potentials_from_elements_at_0_K_eV": {"Ag": -0.32}, "in_equilibrium_with": ["solid Rb₃NbS₄ from the Materials Project", "solid RbNb₂S₄ (structure by analogy)", "solid Rb₃Nb₂S₁₁ from the Materials Project"]}, "opposite_growth": {"chemical_potentials_from_elements_at_0_K_eV": {"Ag": 0.0}, "in_equilibrium_with": ["elemental Ag"], "adds_to_formation_energy_eV": 0.32}, "unpaired_electrons": {"+1": 0, "0": 1, "-1": 0}}, "structure": {"origin_choice": 2, "cell": {"a": 5.906, "b": 13.459, "c": 23.266}, "sites": [["Rb", "16g", 0.125, 0.125, 0.4443], ["Ag", "8a", 0.125, 0.125, 0.125], ["Nb", "8b", 0.125, 0.125, 0.625], ["S", "32h", 0.0917, 0.2737, 0.9322]], "relaxed_in": "r²SCAN+rVV10", "starting_structure": "a measured one from the Crystallography Open Database"}, "ground_state": {"method": "r²SCAN+rVV10", "program": "our DFT code", "energy_above_hull_meV_per_atom": 0, "magnetic_order": "none"}, "notes_on_the_results": {"notes": ["Aligned by the mean electrostatic potential, HSE06's valence-band top lies 0.38 eV below r²SCAN+rVV10's, and its conduction-band bottom 0.31 eV above r²SCAN+rVV10's, whose gap is 2.45 eV with the supercell's settings. Unless it is said below, a deep level stays put while those edges move, so its depth changes by that edge's shift.", "The level (+1/0) isn't settled, since if the localised hole comes out too deep, it comes out too near the valence band. The crossing (+1/−1) doesn't depend on that, and lies 0.60 eV above the valence-band top. At the level (0/−1) the hole is localised on and around one Ag (one with 4 S neighbours). Its energy is taken from the orbital that it empties, in the distorted cell with that orbital filled, since r²SCAN would spread it out, and moves with the valence-band top from r²SCAN to HSE06. In our tests holes that spread this far over their neighbours came out 0.2 to 0.3 eV too deep in a cell of the usual size.", "At a charge of −1, its 4 nearest S (at first 2.54 Å away) move by under 0.05 Å on average, and its 2 nearest Nb (at first 2.95 Å away) move by under 0.05 Å on average. At a charge of +1, one S atom nearby moves 1.1 Å towards the site, and then has 1 S at 2.11 Å and 1 Nb at 2.45 Å, while one other S atom moves 1.1 Å towards the site. At a charge of 0 the defect has the localised hole. 26% of its orbital is on one Ag, with 65% in all on six S, up to 4.6 Å away. The Ag's 4 bonds to S, of 2.53 Å, shorten by 0.04 Å.", "The following capture's numbers are only for information, and aren't settled, since the carrier is loosely trapped, and in GaN such a one's emission came out 0.8 eV too low. At a charge of 0 the defect can capture an electron from the conduction-band bottom, which frees 2.37 eV. The atoms then move, by 4.6 amu^½ Å in mass-weighted distance, and give 0.32 eV to phonons, so the emission peaks at 2.06 eV. Of that relaxation, 0.18 eV is the correction for the cell's size, mostly for the ions' polarisation beyond it. The motion and its forces are only those within the cell. By the forces that set off that motion, the phonons' mean energy is 28 meV, and so the Huang–Rhys factor is 11. That makes the band 0.22 eV wide at half its height in the cold, and 0.31 eV at 300 K. The two states' parabolas cross 3.3 eV up, which is the classical barrier to capture without light. Any error in HSE06's gap passes into these energies.", "These numbers aren't settled, and are only for information. Counted from the valence-band top, the runs put the level (+1/0) at 0.45 eV.", "With the Fermi level less than 1.13 eV below the conduction-band bottom its energy is below zero, so it would form until it had pushed the Fermi level back.", "The charge 0 is stable by only 0.16 eV, which is within this method's error, so it may not be stable at all. Only the nearest neighbours are listed, so longer bonds may be left out. HSE06 often makes so wide a gap too narrow, by a few tenths of an eV or, in the widest, by over 2 eV, so levels may lie further from one edge or both than is given, and one just inside the true gap may be missed. The edges' error also passes into the formation energies of charged states, and of those with a shallow or localised carrier."]}, "run_times": {"this_property": ["Our DFT code, r²SCAN single point, 2 runs (16 atoms): 11 s (20 k-points) and 24 s (120 k-points) on 4 vCPUs (AMD EPYC).", "Our DFT code, r²SCAN single point with band energies (16 atoms, 20 k-points, bands at 64 k-points): 11 s on 16 vCPUs (AMD EPYC).", "Our DFT code, r²SCAN single point with band energies (16 atoms, 20 k-points, bands at 20 k-points): 22 s on 4 vCPUs (AMD EPYC).", "Our DFT code, HSE06 single point with band energies (16 atoms, 24 k-points, bands at 2 k-points): 3.4 min on 16 vCPUs (AMD EPYC).", "Our DFT code, r²SCAN single point with band energies (16 atoms, 75 k-points, bands at 4 k-points): 19 s on 4 vCPUs (AMD EPYC).", "Our DFT code, r²SCAN DFPT Γ-point phonons, permittivity and Born charges with their ground state (16 atoms, 40 k-points, further k-points of its own for the field's response): 55 s on 16 vCPUs (AMD EPYC).", "pydefect, finite-size charge corrections, 10 runs: 2 to 3 s each on 4 vCPUs (AMD EPYC), summing to 22 s.", "Its runs, timed or not, include those on the perfect crystal, and any on an element, but not those behind its hull of competing phases."]}}